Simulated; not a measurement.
{"formula": "Li3MnV(PO4)3", "space_group": "P-1", "property": "orbital make-up of the electronic states", "method": {"name": "r²SCAN+U (U = 1.7 eV on Mn and 1 eV on V), with Löwdin's projections of the states", "program": "our DFT code", "known_error": "In our tests on eleven compounds of Cr to Ni, VASP's U, which acts on other orbitals than our DFT code's, gave the d states 1 to 9 points more of the valence edge, in one made the lowest empty state another band's, and moved the d states' centre up by up to 0.4 eV and the anion's p down by up to 0.6 in the five where those were compared, while another choice of orbitals often changes a share by 10 to 60% of itself."}, "notes": ["Our DFT code projects the states on free atoms' orbitals, made orthogonal by Löwdin's method, and our own script averages over energy, so counts and shares are approximate.", "A shell's centre is the mean energy of the middle 80% of its filled states, over all its element's atoms, and its marks are the means around their 10% and 90% points. Its count includes its share of the bonds, so a formally empty shell has one too.", "What a shell has below the lowest energy that is counted, as in the 2s bands of N, O and F, is left out, so its count can be short.", "Energies are from the valence-band top, and states are counted down to −12 eV. A shell may have gaps between its marks, so its centre is a mean and needn't be a level. Weight in a distant band can pull a mark far out, and the centre too.", "The U lowers the filled states of the shell that it acts on and raises the empty ones, so these figures depend on its size.", "The shares of the highest filled and the lowest empty state are means over any states that are degenerate with them. Those within 0.3 eV can differ, since a flatter band nearby can outweigh that state.", "The rest of the states lies in shells that aren't named, such as most elements' outer s, or in no orbital, as between the atoms. Most metals' empty p shells aren't projected on, so their neighbours' counts and shares take in part of that weight.", "The remaining notes are on the crystal's structure and ground state.", "In our tests on oxides, the gap in r²SCAN with a U missed measured ones by 0.5 eV on average, and was about as often too wide as too narrow.", "r²SCAN+U can choose the wrong magnetic order, or give one to a crystal that really has none.", "With a U, an order of the d orbitals can distort a crystal far more than it really does."], "caution": "The crystal's structure or ground state is in some doubt; see the notes after the results.", "structure": {"cell": {"a": 8.399, "b": 8.426, "c": 8.848, "alpha": 90.5, "beta": 117.56, "gamma": 119.82}, "sites": [["Li", "2i", 0.0665, 0.2266, 0.1502], ["Li", "2i", 0.1886, 0.4157, 0.8531], ["Li", "2i", 0.4159, 0.835, 0.1472], ["Mn", "2i", 0.2955, 0.1474, 0.9441], ["V", "2i", 0.2971, 0.6511, 0.4468], ["P", "2i", 0.2038, 0.7393, 0.7506], ["P", "2i", 0.2146, 0.9534, 0.2494], ["P", "2i", 0.4876, 0.5331, 0.2515], ["O", "2i", 0.0291, 0.3789, 0.2878], ["O", "2i", 0.0524, 0.003, 0.2142], ["O", "2i", 0.1379, 0.7545, 0.284], ["O", "2i", 0.1935, 0.6636, 0.5834], ["O", "2i", 0.2302, 0.9316, 0.0833], ["O", "2i", 0.2861, 0.3537, 0.0878], ["O", "2i", 0.2971, 0.9522, 0.787], ["O", "2i", 0.3409, 0.3407, 0.7893], ["O", "2i", 0.3454, 0.6981, 0.9096], ["O", "2i", 0.3994, 0.6445, 0.2898], ["O", "2i", 0.421, 0.5284, 0.5861], ["O", "2i", 0.4423, 0.1044, 0.4094]], "relaxed_in": "r²SCAN+U (U = 1.7 eV on Mn and 1 eV on V)", "starting_structure": "a calculated one from the Materials Project"}, "values": {"filled_shells": {"Mn 3d": {"electrons_per_atom": 5.2, "centre_eV": -2.02, "lower_mark_eV": -5.0, "upper_mark_eV": -0.1}, "V 3d": {"electrons_per_atom": 2.9, "centre_eV": -3.94, "lower_mark_eV": -8.0, "upper_mark_eV": -0.4}, "P 3p": {"electrons_per_atom": 1.0, "centre_eV": -6.3, "lower_mark_eV": -7.3, "upper_mark_eV": -3.6}, "O 2p": {"electrons_per_atom": 5.1, "centre_eV": -4.07, "lower_mark_eV": -7.4, "upper_mark_eV": -1.7}}, "shares_within_0.3_eV_of_the_valence_band_top_percent": {"Mn 3d": 47, "O 2p": 38, "V 3d": 10, "P 3p": 1, "the rest": 4}, "shares_within_0.3_eV_of_the_conduction_band_bottom_percent": {"V 3d": 74, "O 2p": 21, "P 3p": 1, "Mn 3d": 1, "the rest": 3}, "shares_of_the_highest_filled_state_percent": {"Mn 3d": 55, "O 2p": 40, "the rest": 4}, "shares_of_the_lowest_empty_state_percent": {"V 3d": 78, "O 2p": 18, "P 3p": 2, "the rest": 3}}, "ground_state": {"method": "r²SCAN+U", "program": "our DFT code", "energy_above_hull_meV_per_atom": 26, "magnetic_order": "antiferromagnetic", "kind_of_order_is_decided_in_this_method": false}, "notes_on_the_results": {"notes": ["The remaining notes are on the crystal's structure and ground state.", "The crystal's relaxation began in space group R-3 with 40 atoms in the primitive cell, and didn't keep that symmetry.", "The magnetic order is undecided, since the lowest states are too close to rank with confidence.", "The gap depends on the order: in r²SCAN+U and on the same k-points, another state, with a net moment of 6.0 μB per formula unit, has a gap that is 0.13 eV narrower.", "The electrons with a U may settle in several states, and this is the lowest that a search found in this cell."]}, "run_times": {"this_property": ["Our DFT code, r²SCAN+U single point with density of states (80 atoms, 48 k-points, 245-point k-mesh for the density of states, spin-polarised): 18 min on 16 vCPUs (Intel Xeon)."]}}